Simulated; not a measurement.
{"series": "On α-AlF₃(01-12) with one added AlF₃ unit, one Al atom takes one CH₃ after another", "what_changes": "their number", "about": "These values are gathered from the members' own records, and the series may have further members that aren't given here. A pair of members is compared in the methods that have both. The methods disagree on it if two put it in opposite orders, each by more than any stated margin, and it's otherwise too close to tell if one is within that margin. Signs are counted likewise. A percentage is null where the mean size is within the margin. Agreement between methods doesn't show that they're right.", "quantities": [{"quantity": "the energy to take up the last ligand from its acid, in eV", "methods_and_checks": ["A model of a step in thermal atomic layer etching. Materials and reagents are varied systematically, so this pair needn't be a known or workable etch. Each value is the energy of its equation's right side less the left, so a large positive one is a very unfavourable step. What isn't in square brackets is a gas. Each gas is the one written molecule, though some would condense or form dimers, as those of Al and Ga do strongly. Plane-wave PAW DFT, with no zero-point terms. Learned potentials proposed the structures, r²SCAN+rVV10 converged them, and any other method is a single point on those. RPBE has no dispersion term, so can put a state that dispersion binds, as it does a large adsorbed molecule, far too high. This sort missed our check against the temperatures at which chlorosilanes and TiCl₄ begin to etch fluoride powders, which tests only an order. Over 17 cases, the energy of an atom's whole removal from one flat face in r²SCAN+rVV10 put 28 of 38 like pairs (74%) in the measured order, where the mark was 75% and chance gives 50%. Those cases rest on seven slabs, and no other ligand or sort of surface was tested. With two or more ligands on the atom, one search alone can miss a far lower form. "], "members": [{"member": "1", "note": "[surface] + CH₄ → [Al with 1 CH₃] + HF.", "r²SCAN+rVV10": 1.87, "HSE06-D3(BJ)": 1.71, "rev-vdW-DF2": 1.73, "RPBE": 1.71, "ωB97M-V": 1.77}, {"member": "2", "note": "[Al with 1 CH₃] + CH₄ → [Al with 2 CH₃] + HF.", "r²SCAN+rVV10": 2.51, "HSE06-D3(BJ)": 2.25, "rev-vdW-DF2": 2.21, "RPBE": 2.0, "ωB97M-V": 2.37}, {"member": "3", "note": "[Al with 2 CH₃] + CH₄ → [Al with 3 CH₃] + HF. With 3 CH₃, the Al atom has moved 2.4 Å from its site, and is already partly removed. With 3 CH₃, a ligand is mainly bonded to a neighbouring Al atom. By a learned potential, the surface with 3 CH₃ on its Al atom and 3 F fewer is metastable by about 1.1 eV.", "r²SCAN+rVV10": 3.05, "HSE06-D3(BJ)": 2.85, "rev-vdW-DF2": 2.85, "RPBE": 2.84, "ωB97M-V": 2.95}], "agreement": {"margin": 0.03, "all methods but RPBE": {"on_each_member's_sign": {"agree": 3, "disagree": 0}, "on_each_pair's_order": {"agree": 3, "disagree": 0}}, "all methods": {"on_each_member's_sign": {"agree": 3, "disagree": 0}, "on_each_pair's_order": {"agree": 3, "disagree": 0}}, "HSE06-D3(BJ) against r²SCAN+rVV10": {"on_each_member's_sign": {"agree": 3, "disagree": 0}, "on_each_pair's_order": {"agree": 3, "disagree": 0}, "mean_difference": -0.207, "mean_absolute_difference_as_percent_of_the_mean_size": 8.3, "mean_absolute_difference_in_changes_between_members_as_percent_of_their_mean_size": 8.5}, "rev-vdW-DF2 against r²SCAN+rVV10": {"on_each_member's_sign": {"agree": 3, "disagree": 0}, "on_each_pair's_order": {"agree": 3, "disagree": 0}, "mean_difference": -0.213, "mean_absolute_difference_as_percent_of_the_mean_size": 8.6, "mean_absolute_difference_in_changes_between_members_as_percent_of_their_mean_size": 13.6}, "ωB97M-V against r²SCAN+rVV10": {"on_each_member's_sign": {"agree": 3, "disagree": 0}, "on_each_pair's_order": {"agree": 3, "disagree": 0}, "mean_difference": -0.113, "mean_absolute_difference_as_percent_of_the_mean_size": 4.6, "mean_absolute_difference_in_changes_between_members_as_percent_of_their_mean_size": 3.4}, "RPBE against r²SCAN+rVV10": {"on_each_member's_sign": {"agree": 3, "disagree": 0}, "on_each_pair's_order": {"agree": 3, "disagree": 0}, "mean_difference": -0.293, "mean_absolute_difference_as_percent_of_the_mean_size": 11.8, "mean_absolute_difference_in_changes_between_members_as_percent_of_their_mean_size": 29.7}}}, {"quantity": "the energy for the atom to leave with its ligands, in eV", "methods_and_checks": ["A model of a step in thermal atomic layer etching. Materials and reagents are varied systematically, so this pair needn't be a known or workable etch. Each value is the energy of its equation's right side less the left, so a large positive one is a very unfavourable step. What isn't in square brackets is a gas. Each gas is the one written molecule, though some would condense or form dimers, as those of Al and Ga do strongly. Plane-wave PAW DFT, with no zero-point terms. Learned potentials proposed the structures, r²SCAN+rVV10 converged them, and any other method is a single point on those. RPBE has no dispersion term, so can put a state that dispersion binds, as it does a large adsorbed molecule, far too high. This sort missed our check against the temperatures at which chlorosilanes and TiCl₄ begin to etch fluoride powders, which tests only an order. Over 17 cases, the energy of an atom's whole removal from one flat face in r²SCAN+rVV10 put 28 of 38 like pairs (74%) in the measured order, where the mark was 75% and chance gives 50%. Those cases rest on seven slabs, and no other ligand or sort of surface was tested. With two or more ligands on the atom, one search alone can miss a far lower form. "], "members": [{"member": "1", "note": "[Al with 1 CH₃] → [vacancy] + AlF₂(CH₃).", "r²SCAN+rVV10": 3.41, "HSE06-D3(BJ)": 3.11, "rev-vdW-DF2": 2.79, "RPBE": 1.73, "ωB97M-V": 3.24}, {"member": "2", "note": "[Al with 2 CH₃] → [vacancy] + AlF(CH₃)₂.", "r²SCAN+rVV10": 2.94, "HSE06-D3(BJ)": 2.77, "rev-vdW-DF2": 2.54, "RPBE": 1.65, "ωB97M-V": 2.84}, {"member": "3", "note": "[Al with 3 CH₃] → [vacancy] + Al(CH₃)₃. With 3 CH₃, the Al atom has moved 2.4 Å from its site, and is already partly removed. With 3 CH₃, a ligand is mainly bonded to a neighbouring Al atom. By a learned potential, the surface with 3 CH₃ on its Al atom and 3 F fewer is metastable by about 1.1 eV.", "r²SCAN+rVV10": 2.05, "HSE06-D3(BJ)": 1.96, "rev-vdW-DF2": 1.8, "RPBE": 0.87, "ωB97M-V": 2.01}], "agreement": {"margin": 0.03, "all methods but RPBE": {"on_each_member's_sign": {"agree": 3, "disagree": 0}, "on_each_pair's_order": {"agree": 3, "disagree": 0}}, "all methods": {"on_each_member's_sign": {"agree": 3, "disagree": 0}, "on_each_pair's_order": {"agree": 3, "disagree": 0}}, "HSE06-D3(BJ) against r²SCAN+rVV10": {"on_each_member's_sign": {"agree": 3, "disagree": 0}, "on_each_pair's_order": {"agree": 3, "disagree": 0}, "mean_difference": -0.187, "mean_absolute_difference_as_percent_of_the_mean_size": 6.7, "mean_absolute_difference_in_changes_between_members_as_percent_of_their_mean_size": 15.4}, "rev-vdW-DF2 against r²SCAN+rVV10": {"on_each_member's_sign": {"agree": 3, "disagree": 0}, "on_each_pair's_order": {"agree": 3, "disagree": 0}, "mean_difference": -0.423, "mean_absolute_difference_as_percent_of_the_mean_size": 15.1, "mean_absolute_difference_in_changes_between_members_as_percent_of_their_mean_size": 27.2}, "ωB97M-V against r²SCAN+rVV10": {"on_each_member's_sign": {"agree": 3, "disagree": 0}, "on_each_pair's_order": {"agree": 3, "disagree": 0}, "mean_difference": -0.103, "mean_absolute_difference_as_percent_of_the_mean_size": 3.7, "mean_absolute_difference_in_changes_between_members_as_percent_of_their_mean_size": 9.6}, "RPBE against r²SCAN+rVV10": {"on_each_member's_sign": {"agree": 3, "disagree": 0}, "on_each_pair's_order": {"agree": 3, "disagree": 0}, "mean_difference": -1.38, "mean_absolute_difference_as_percent_of_the_mean_size": 49.4, "mean_absolute_difference_in_changes_between_members_as_percent_of_their_mean_size": 36.8}}}, {"quantity": "the energy of the whole removal from this site, in eV", "methods_and_checks": ["A model of a step in thermal atomic layer etching. Materials and reagents are varied systematically, so this pair needn't be a known or workable etch. Each value is the energy of its equation's right side less the left, so a large positive one is a very unfavourable step. What isn't in square brackets is a gas. Each gas is the one written molecule, though some would condense or form dimers, as those of Al and Ga do strongly. Plane-wave PAW DFT, with no zero-point terms. Learned potentials proposed the structures, r²SCAN+rVV10 converged them, and any other method is a single point on those. RPBE has no dispersion term, so can put a state that dispersion binds, as it does a large adsorbed molecule, far too high. This sort missed our check against the temperatures at which chlorosilanes and TiCl₄ begin to etch fluoride powders, which tests only an order. Over 17 cases, the energy of an atom's whole removal from one flat face in r²SCAN+rVV10 put 28 of 38 like pairs (74%) in the measured order, where the mark was 75% and chance gives 50%. Those cases rest on seven slabs, and no other ligand or sort of surface was tested. With two or more ligands on the atom, one search alone can miss a far lower form. "], "members": [{"member": "1", "note": "[surface] + CH₄ → [vacancy] + AlF₂(CH₃) + HF.", "r²SCAN+rVV10": 5.28, "HSE06-D3(BJ)": 4.82, "rev-vdW-DF2": 4.52, "RPBE": 3.45, "ωB97M-V": 5.01}, {"member": "2", "note": "[surface] + 2 CH₄ → [vacancy] + AlF(CH₃)₂ + 2 HF.", "r²SCAN+rVV10": 7.31, "HSE06-D3(BJ)": 6.73, "rev-vdW-DF2": 6.48, "RPBE": 5.36, "ωB97M-V": 6.99}, {"member": "3", "note": "[surface] + 3 CH₄ → [vacancy] + Al(CH₃)₃ + 3 HF.", "r²SCAN+rVV10": 9.48, "HSE06-D3(BJ)": 8.77, "rev-vdW-DF2": 8.58, "RPBE": 7.42, "ωB97M-V": 9.1}], "agreement": {"margin": 0.03, "all methods but RPBE": {"on_each_member's_sign": {"agree": 3, "disagree": 0}, "on_each_pair's_order": {"agree": 3, "disagree": 0}}, "all methods": {"on_each_member's_sign": {"agree": 3, "disagree": 0}, "on_each_pair's_order": {"agree": 3, "disagree": 0}}, "HSE06-D3(BJ) against r²SCAN+rVV10": {"on_each_member's_sign": {"agree": 3, "disagree": 0}, "on_each_pair's_order": {"agree": 3, "disagree": 0}, "mean_difference": -0.583, "mean_absolute_difference_as_percent_of_the_mean_size": 7.9, "mean_absolute_difference_in_changes_between_members_as_percent_of_their_mean_size": 6.0}, "rev-vdW-DF2 against r²SCAN+rVV10": {"on_each_member's_sign": {"agree": 3, "disagree": 0}, "on_each_pair's_order": {"agree": 3, "disagree": 0}, "mean_difference": -0.83, "mean_absolute_difference_as_percent_of_the_mean_size": 11.3, "mean_absolute_difference_in_changes_between_members_as_percent_of_their_mean_size": 3.3}, "ωB97M-V against r²SCAN+rVV10": {"on_each_member's_sign": {"agree": 3, "disagree": 0}, "on_each_pair's_order": {"agree": 3, "disagree": 0}, "mean_difference": -0.323, "mean_absolute_difference_as_percent_of_the_mean_size": 4.4, "mean_absolute_difference_in_changes_between_members_as_percent_of_their_mean_size": 2.6}, "RPBE against r²SCAN+rVV10": {"on_each_member's_sign": {"agree": 3, "disagree": 0}, "on_each_pair's_order": {"agree": 3, "disagree": 0}, "mean_difference": -1.95, "mean_absolute_difference_as_percent_of_the_mean_size": 26.5, "mean_absolute_difference_in_changes_between_members_as_percent_of_their_mean_size": 5.5}}}, {"quantity": "the energy of the whole removal from the bulk crystal, in eV", "methods_and_checks": ["A model of a step in thermal atomic layer etching. Materials and reagents are varied systematically, so this pair needn't be a known or workable etch. Each value is the energy of its equation's right side less the left, so a large positive one is a very unfavourable step. What isn't in square brackets is a gas. Each gas is the one written molecule, though some would condense or form dimers, as those of Al and Ga do strongly. Plane-wave PAW DFT, with no zero-point terms. Learned potentials proposed the structures, r²SCAN+rVV10 converged them, and any other method is a single point on those. RPBE has no dispersion term, so can put a state that dispersion binds, as it does a large adsorbed molecule, far too high. This sort missed our check against the temperatures at which chlorosilanes and TiCl₄ begin to etch fluoride powders, which tests only an order. Over 17 cases, the energy of an atom's whole removal from one flat face in r²SCAN+rVV10 put 28 of 38 like pairs (74%) in the measured order, where the mark was 75% and chance gives 50%. Those cases rest on seven slabs, and no other ligand or sort of surface was tested. With two or more ligands on the atom, one search alone can miss a far lower form. "], "members": [{"member": "1", "note": "[Al's share of the crystal] + CH₄ → AlF₂(CH₃) + HF.", "r²SCAN+rVV10": 5.2, "HSE06-D3(BJ)": 4.77, "rev-vdW-DF2": 4.5, "RPBE": 3.44, "ωB97M-V": 4.95}, {"member": "2", "note": "[Al's share of the crystal] + 2 CH₄ → AlF(CH₃)₂ + 2 HF.", "r²SCAN+rVV10": 7.23, "HSE06-D3(BJ)": 6.67, "rev-vdW-DF2": 6.46, "RPBE": 5.36, "ωB97M-V": 6.92}, {"member": "3", "note": "[Al's share of the crystal] + 3 CH₄ → Al(CH₃)₃ + 3 HF.", "r²SCAN+rVV10": 9.4, "HSE06-D3(BJ)": 8.71, "rev-vdW-DF2": 8.56, "RPBE": 7.42, "ωB97M-V": 9.04}], "agreement": {"margin": 0.03, "all methods but RPBE": {"on_each_member's_sign": {"agree": 3, "disagree": 0}, "on_each_pair's_order": {"agree": 3, "disagree": 0}}, "all methods": {"on_each_member's_sign": {"agree": 3, "disagree": 0}, "on_each_pair's_order": {"agree": 3, "disagree": 0}}, "HSE06-D3(BJ) against r²SCAN+rVV10": {"on_each_member's_sign": {"agree": 3, "disagree": 0}, "on_each_pair's_order": {"agree": 3, "disagree": 0}, "mean_difference": -0.56, "mean_absolute_difference_as_percent_of_the_mean_size": 7.7, "mean_absolute_difference_in_changes_between_members_as_percent_of_their_mean_size": 6.2}, "rev-vdW-DF2 against r²SCAN+rVV10": {"on_each_member's_sign": {"agree": 3, "disagree": 0}, "on_each_pair's_order": {"agree": 3, "disagree": 0}, "mean_difference": -0.77, "mean_absolute_difference_as_percent_of_the_mean_size": 10.6, "mean_absolute_difference_in_changes_between_members_as_percent_of_their_mean_size": 3.3}, "ωB97M-V against r²SCAN+rVV10": {"on_each_member's_sign": {"agree": 3, "disagree": 0}, "on_each_pair's_order": {"agree": 3, "disagree": 0}, "mean_difference": -0.307, "mean_absolute_difference_as_percent_of_the_mean_size": 4.2, "mean_absolute_difference_in_changes_between_members_as_percent_of_their_mean_size": 2.6}, "RPBE against r²SCAN+rVV10": {"on_each_member's_sign": {"agree": 3, "disagree": 0}, "on_each_pair's_order": {"agree": 3, "disagree": 0}, "mean_difference": -1.87, "mean_absolute_difference_as_percent_of_the_mean_size": 25.7, "mean_absolute_difference_in_changes_between_members_as_percent_of_their_mean_size": 5.2}}}, {"quantity": "the energy to take up the last ligand from another reagent, in eV", "methods_and_checks": ["A model of a step in thermal atomic layer etching. Materials and reagents are varied systematically, so this pair needn't be a known or workable etch. Each value is the energy of its equation's right side less the left, so a large positive one is a very unfavourable step. What isn't in square brackets is a gas. Each gas is the one written molecule, though some would condense or form dimers, as those of Al and Ga do strongly. Plane-wave PAW DFT, with no zero-point terms. Learned potentials proposed the structures, r²SCAN+rVV10 converged them, and any other method is a single point on those. RPBE has no dispersion term, so can put a state that dispersion binds, as it does a large adsorbed molecule, far too high. This sort missed our check against the temperatures at which chlorosilanes and TiCl₄ begin to etch fluoride powders, which tests only an order. Over 17 cases, the energy of an atom's whole removal from one flat face in r²SCAN+rVV10 put 28 of 38 like pairs (74%) in the measured order, where the mark was 75% and chance gives 50%. Those cases rest on seven slabs, and no other ligand or sort of surface was tested. With two or more ligands on the atom, one search alone can miss a far lower form. "], "members": [{"member": "1", "note": "[surface] + Al(CH₃)₃ → [Al with 1 CH₃] + AlF(CH₃)₂.", "r²SCAN+rVV10": -0.3, "HSE06-D3(BJ)": -0.33, "rev-vdW-DF2": -0.37, "RPBE": -0.35, "ωB97M-V": -0.34}, {"member": "2", "note": "[Al with 1 CH₃] + Al(CH₃)₃ → [Al with 2 CH₃] + AlF(CH₃)₂.", "r²SCAN+rVV10": 0.34, "HSE06-D3(BJ)": 0.21, "rev-vdW-DF2": 0.11, "RPBE": -0.06, "ωB97M-V": 0.26}, {"member": "3", "note": "[Al with 2 CH₃] + Al(CH₃)₃ → [Al with 3 CH₃] + AlF(CH₃)₂. With 3 CH₃, the Al atom has moved 2.4 Å from its site, and is already partly removed. With 3 CH₃, a ligand is mainly bonded to a neighbouring Al atom. By a learned potential, the surface with 3 CH₃ on its Al atom and 3 F fewer is metastable by about 1.1 eV.", "r²SCAN+rVV10": 0.88, "HSE06-D3(BJ)": 0.81, "rev-vdW-DF2": 0.74, "RPBE": 0.78, "ωB97M-V": 0.83}], "agreement": {"margin": 0.03, "all methods but RPBE": {"on_each_member's_sign": {"agree": 3, "disagree": 0}, "on_each_pair's_order": {"agree": 3, "disagree": 0}}, "all methods": {"on_each_member's_sign": {"agree": 2, "disagree": 1}, "on_each_pair's_order": {"agree": 3, "disagree": 0}}, "HSE06-D3(BJ) against r²SCAN+rVV10": {"on_each_member's_sign": {"agree": 3, "disagree": 0}, "on_each_pair's_order": {"agree": 3, "disagree": 0}, "mean_difference": -0.0767, "mean_absolute_difference_as_percent_of_the_mean_size": 15.1, "mean_absolute_difference_in_changes_between_members_as_percent_of_their_mean_size": 8.5}, "rev-vdW-DF2 against r²SCAN+rVV10": {"on_each_member's_sign": {"agree": 3, "disagree": 0}, "on_each_pair's_order": {"agree": 3, "disagree": 0}, "mean_difference": -0.147, "mean_absolute_difference_as_percent_of_the_mean_size": 28.9, "mean_absolute_difference_in_changes_between_members_as_percent_of_their_mean_size": 13.6}, "ωB97M-V against r²SCAN+rVV10": {"on_each_member's_sign": {"agree": 3, "disagree": 0}, "on_each_pair's_order": {"agree": 3, "disagree": 0}, "mean_difference": -0.0567, "mean_absolute_difference_as_percent_of_the_mean_size": 11.2, "mean_absolute_difference_in_changes_between_members_as_percent_of_their_mean_size": 3.4}, "RPBE against r²SCAN+rVV10": {"on_each_member's_sign": {"agree": 2, "disagree": 1}, "on_each_pair's_order": {"agree": 3, "disagree": 0}, "mean_difference": -0.183, "mean_absolute_difference_as_percent_of_the_mean_size": 36.2, "mean_absolute_difference_in_changes_between_members_as_percent_of_their_mean_size": 29.7}}}, {"quantity": "the energy of the whole removal from this site by that reagent, in eV", "methods_and_checks": ["A model of a step in thermal atomic layer etching. Materials and reagents are varied systematically, so this pair needn't be a known or workable etch. Each value is the energy of its equation's right side less the left, so a large positive one is a very unfavourable step. What isn't in square brackets is a gas. Each gas is the one written molecule, though some would condense or form dimers, as those of Al and Ga do strongly. Plane-wave PAW DFT, with no zero-point terms. Learned potentials proposed the structures, r²SCAN+rVV10 converged them, and any other method is a single point on those. RPBE has no dispersion term, so can put a state that dispersion binds, as it does a large adsorbed molecule, far too high. This sort missed our check against the temperatures at which chlorosilanes and TiCl₄ begin to etch fluoride powders, which tests only an order. Over 17 cases, the energy of an atom's whole removal from one flat face in r²SCAN+rVV10 put 28 of 38 like pairs (74%) in the measured order, where the mark was 75% and chance gives 50%. Those cases rest on seven slabs, and no other ligand or sort of surface was tested. With two or more ligands on the atom, one search alone can miss a far lower form. "], "members": [{"member": "1", "note": "[surface] + Al(CH₃)₃ → [vacancy] + AlF₂(CH₃) + AlF(CH₃)₂.", "r²SCAN+rVV10": 3.11, "HSE06-D3(BJ)": 2.78, "rev-vdW-DF2": 2.42, "RPBE": 1.39, "ωB97M-V": 2.89}, {"member": "2", "note": "[surface] + 2 Al(CH₃)₃ → [vacancy] + 3 AlF(CH₃)₂.", "r²SCAN+rVV10": 2.97, "HSE06-D3(BJ)": 2.65, "rev-vdW-DF2": 2.28, "RPBE": 1.24, "ωB97M-V": 2.76}, {"member": "3", "note": "[surface] + 2 Al(CH₃)₃ → [vacancy] + 3 AlF(CH₃)₂.", "r²SCAN+rVV10": 2.97, "HSE06-D3(BJ)": 2.65, "rev-vdW-DF2": 2.28, "RPBE": 1.24, "ωB97M-V": 2.76}], "agreement": {"margin": 0.03, "all methods but RPBE": {"on_each_member's_sign": {"agree": 3, "disagree": 0}, "on_each_pair's_order": {"agree": 2, "disagree": 0, "too_close_to_tell": 1}}, "all methods": {"on_each_member's_sign": {"agree": 3, "disagree": 0}, "on_each_pair's_order": {"agree": 2, "disagree": 0, "too_close_to_tell": 1}}, "HSE06-D3(BJ) against r²SCAN+rVV10": {"on_each_member's_sign": {"agree": 3, "disagree": 0}, "on_each_pair's_order": {"agree": 2, "disagree": 0, "too_close_to_tell": 1}, "mean_difference": -0.323, "mean_absolute_difference_as_percent_of_the_mean_size": 10.7, "mean_absolute_difference_in_changes_between_members_as_percent_of_their_mean_size": 7.1}, "rev-vdW-DF2 against r²SCAN+rVV10": {"on_each_member's_sign": {"agree": 3, "disagree": 0}, "on_each_pair's_order": {"agree": 2, "disagree": 0, "too_close_to_tell": 1}, "mean_difference": -0.69, "mean_absolute_difference_as_percent_of_the_mean_size": 22.9, "mean_absolute_difference_in_changes_between_members_as_percent_of_their_mean_size": 0.0}, "ωB97M-V against r²SCAN+rVV10": {"on_each_member's_sign": {"agree": 3, "disagree": 0}, "on_each_pair's_order": {"agree": 2, "disagree": 0, "too_close_to_tell": 1}, "mean_difference": -0.213, "mean_absolute_difference_as_percent_of_the_mean_size": 7.1, "mean_absolute_difference_in_changes_between_members_as_percent_of_their_mean_size": 7.1}, "RPBE against r²SCAN+rVV10": {"on_each_member's_sign": {"agree": 3, "disagree": 0}, "on_each_pair's_order": {"agree": 2, "disagree": 0, "too_close_to_tell": 1}, "mean_difference": -1.73, "mean_absolute_difference_as_percent_of_the_mean_size": 57.2, "mean_absolute_difference_in_changes_between_members_as_percent_of_their_mean_size": 7.1}}}]}